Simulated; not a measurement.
{"conductor": "TaAs (TaAs type)", "space_group": "I4_1md (109)", "shape": "a free-standing wire along [110]", "atoms_in_the_bare_cut's_repeat": "Ta7As7", "nominal_diameter_nm_at_r²SCAN's_lattice": 0.8, "series": ["The wires of TaAs (TaAs type) along [110]", "Conductors' bare wires of about 0.8 nm in diameter"], "about": "The ballistic conductance counts the channels that are open along the current, with the atoms at rest. It's the most that this perfect periodic structure could pass, with ideal contacts, and isn't a resistivity: a real line conducts far less once it's longer than a mean free path, and roughness can scatter its surface's states most.", "method": "Plane-wave PAW DFT in VASP, in r²SCAN, PBEsol, RPBE and PBEsol+SOC, at 450 eV, with the datasets As and Ta_pv, about 11 Å of vacuum and no dipole correction. The structure is r²SCAN's, and in PBEsol and RPBE it's scaled evenly to that method's own bulk volume, without being relaxed again. PBEsol+SOC adds spin–orbit coupling to PBEsol's converged potential, without further self-consistency. The self-consistent run, which gives the work function, has a Gaussian smearing of 0.06 eV, and k-points that span 60 Å or more. In its fixed potential we took the bands and their slopes at 43 k-points in r²SCAN, on a mesh that is 3 times as fine near the Fermi level. Our own script then continued each level linearly across its cell of that mesh, found the chemical potential at 300 K, and averaged the number of open channels over the electrons' energies. The bulk's values are calculated likewise, along the same direction, with our tests' finer mesh and shorter step, which may still leave them a few per cent too high. The nominal diameter and cross-section are those of a cylinder that holds the conductor's atoms at the bulk's mean volume for an atom. The excess energy is at 0 K, over as much of the bulk crystal as its atoms make. 1 fΩ m² is 10⁻¹⁵ Ω m², and one quantum is 77.5 µS.", "structure_found_by": "Of the round cuts of about this diameter through the crystal, we took the one that breaks the fewest bonds for its girth and keeps near the formula, by a count of bonds and not by DFT. It keeps r²SCAN's bulk lattice along its axis, in the shortest repeat. PBEsol relaxed all its atoms, both as cut and from a shaken start with no symmetry. The shaken one ended 3.616 eV lower, and r²SCAN then relaxed that. Longer repeats and other packings weren't searched, so it needn't be the lowest form, and a real wire might reconstruct or break up. r²SCAN's relaxation has 0.1 eV of smearing, and k-points that span 40 Å or more. With those it also tried a start with parallel moments and one with mixed signs. No moment of 0.1 μB stayed that lowers the cell by 3 meV, so the final runs start with no spin. r²SCAN was also searched again with its final run's settings, from parallel and mixed moments, and the lowest settled state is taken if it's over 3 meV lower, in that method alone and with no further relaxation.", "tests": "Our sums gave free electrons' exact conductance within 1% in one, two and three dimensions, but they can miscount at a node or a small gap, usually upwards, unless the mesh there is very fine. Several metals' bulk conductances are within about 1% of those that a second code, our DFT code, gave by another method, and CoSi's and CuAl2's within 3%. A finer mesh moved most tested bulks' by at most about 1%. In six wires, of Cu, Ru, Mo, NiAl, CoSi and NbAs, a cutoff of 600 eV, 5 Å more vacuum or denser k-points in the self-consistent run moved r²SCAN's conductance by at most 1.3%, its excess energy by 0.2% and its work function by 0.09 eV (2%). Two other settings matter more. ", "lab_check": "The conductance hasn't been checked against measurements. The work functions missed our check, on 24 clean faces of ten elements, in films of 1.5 nm or more, against Derry, Kern and Worth's recommended values (as arXiv:1902.07811 quotes them). On average r²SCAN's were 0.28 eV (5.9%) off, PBEsol's 0.20 eV (4.2%) and RPBE's 0.41 eV (8.7%), mostly too low, where our mark was 5%. Their changes between faces were 38 to 43% off, against a mark of 35%, though about 89% had the right sign.", "doubts": ["Some of these results are doubtful; see the notes after them."], "results": {"r²SCAN": {"ballistic_conductance_along": {"[110]": {"in_quanta_of_2e2_over_h": 0.664, "per_area_of_the_cross_section_per_fOhm_m2": 0.103, "the_bulk's_per_fOhm_m2": 0.0411, "over_the_bulk's": 2.5, "quanta_with_the_chemical_potential_shifted_by_eV": {"-0.2": 1.57, "-0.1": 1.17, "+0.1": 2.28, "+0.2": 2.85}, "conductivity_over_the_bulk's_if_all_states_had_one_lifetime": 1.88}}, "density_of_states_at_the_chemical_potential_per_eV_and_atom_of_the_conductor": 0.124, "the_bulk's_density_of_states": 0.0314, "work_function_eV": 4.54, "excess_energy_eV_per_atom": 0.621, "excess_energy_per_nominal_surface_J_m2": 1.14}, "PBEsol": {"lengths_scaled_by": 0.994, "ballistic_conductance_along": {"[110]": {"in_quanta_of_2e2_over_h": 0.748, "per_area_of_the_cross_section_per_fOhm_m2": 0.117, "the_bulk's_per_fOhm_m2": 0.0407, "over_the_bulk's": 2.88, "quanta_with_the_chemical_potential_shifted_by_eV": {"-0.2": 1.59, "-0.1": 1.2, "+0.1": 2.44, "+0.2": 2.78}, "conductivity_over_the_bulk's_if_all_states_had_one_lifetime": 2.18}}, "density_of_states_at_the_chemical_potential_per_eV_and_atom_of_the_conductor": 0.162, "the_bulk's_density_of_states": 0.0321, "work_function_eV": 4.54, "excess_energy_eV_per_atom": 0.719, "excess_energy_per_nominal_surface_J_m2": 1.34}, "RPBE": {"lengths_scaled_by": 1.0099, "ballistic_conductance_along": {"[110]": {"in_quanta_of_2e2_over_h": 0.902, "per_area_of_the_cross_section_per_fOhm_m2": 0.137, "the_bulk's_per_fOhm_m2": 0.0408, "over_the_bulk's": 3.36, "quanta_with_the_chemical_potential_shifted_by_eV": {"-0.2": 1.59, "-0.1": 1.32, "+0.1": 2.42, "+0.2": 2.62}, "conductivity_over_the_bulk's_if_all_states_had_one_lifetime": 2.89}}, "density_of_states_at_the_chemical_potential_per_eV_and_atom_of_the_conductor": 0.184, "the_bulk's_density_of_states": 0.0355, "work_function_eV": 4.37, "excess_energy_eV_per_atom": 0.476, "excess_energy_per_nominal_surface_J_m2": 0.86}, "PBEsol+SOC": {"lengths_scaled_by": 0.994, "ballistic_conductance_along": {"[110]": {"in_quanta_of_2e2_over_h": 1.0, "per_area_of_the_cross_section_per_fOhm_m2": 0.157, "the_bulk's_per_fOhm_m2": 0.0314, "over_the_bulk's": 5.0, "quanta_with_the_chemical_potential_shifted_by_eV": {"-0.2": 1.53, "-0.1": 1.28, "+0.1": 2.14, "+0.2": 2.65}, "conductivity_over_the_bulk's_if_all_states_had_one_lifetime": 4.55}}, "density_of_states_at_the_chemical_potential_per_eV_and_atom_of_the_conductor": 0.241, "the_bulk's_density_of_states": 0.038}}, "agreement_on_the_conductance_per_area": {"[110]": {"range_across_methods_as_percent_of_their_mean": 42, "it_is": "above the bulk's in every method"}}, "inside_the_wire": {"about": "In r²SCAN. The shares of the conductance along [110] weigh each state by its projections on the atoms' spheres, which favour d orbitals.", "a_bond_joins_atoms_of_the_ideal_cut_within_A": 3.13, "percent_of_the_bulk's_bonds_lost": 29, "mean_change_in_a_bond's_length_percent": 12.7, "widest_distance_across_between_nuclei_A": 7.6, "percent_of_atoms_that_lost_a_bond": 86, "percent_of_the_conductance_on_those": 89}, "structure_in_r²SCAN": {"repeat_A": [[4.8713, 0.0, 0.0]], "currents'_directions": {"[110]": [1.0, 0.0, 0.0]}, "atoms_A": [["Ta", -0.001, 4.908, 7.323], ["As", 2.477, 5.956, 7.426], ["As", 0.011, 5.187, 4.56], ["As", 2.302, 1.987, 4.913], ["Ta", 4.064, 7.085, 9.307], ["Ta", 2.157, 3.138, 7.518], ["As", 1.572, 8.114, 9.42], ["As", -0.288, 2.14, 7.75], ["Ta", 1.67, 5.481, 9.832], ["Ta", 2.458, 4.577, 5.281], ["Ta", -0.116, 2.753, 5.307], ["Ta", 4.373, 3.716, 9.773], ["As", 4.162, 5.738, 11.356], ["As", 1.944, 2.915, 10.345]]}, "notes_on_the_results": {"doubts": ["An atom moved by 2.5 Å from the ideal cut, so this has partly rebuilt itself, and may no longer have the named faces or the crystal's packing.", "One of PBEsol's two first relaxations ran out of steps, and might have ended lower.", "In r²SCAN it has a gap, so only thermal carriers conduct, and their number is very unsure, as these functionals usually underestimate gaps. The work function is then counted from within that gap.", "In PBEsol, RPBE and PBEsol+SOC the conductance changes by over half within 0.1 eV of the chemical potential, so a small error in the levels would move it much."]}, "run_times": ["r²SCAN relaxation of a bulk crystal, in VASP, 2 runs (4 atoms): 40 to 210 s each on 16 vCPUs (AMD EPYC, Intel Xeon).", "r²SCAN bands of a bulk crystal, in VASP (4 atoms): 4,502 s on 32 vCPUs (Intel Xeon).", "PBEsol relaxation of a bulk crystal, in VASP, 2 runs (4 atoms): 20 to 116 s each on 16 vCPUs (AMD EPYC).", "PBEsol bands of a bulk crystal, in VASP (4 atoms): 2,964 s on 32 vCPUs (AMD EPYC).", "RPBE relaxation of a bulk crystal, in VASP, 2 runs (4 atoms): 23 to 119 s each on 16 vCPUs (AMD EPYC).", "RPBE bands of a bulk crystal, in VASP (4 atoms): 3,345 s on 32 vCPUs (AMD EPYC).", "PBEsol bands with spin–orbit coupling of a bulk crystal, in VASP (4 atoms): 20,873 s on 32 vCPUs (Intel Xeon).", "PBEsol relaxation of a wire, in VASP, which ended unfinished, 4 runs (14 atoms): 468 to 772 s each on 32 vCPUs (AMD EPYC, Intel Xeon).", "PBEsol relaxation of a wire, in VASP (14 atoms): 344 s on 32 vCPUs (AMD EPYC).", "r²SCAN relaxation of a wire, in VASP, which ended unfinished (14 atoms): 1,540 s on 32 vCPUs (Intel Xeon).", "r²SCAN relaxation of a wire, in VASP (14 atoms): 372 s on 32 vCPUs (Intel Xeon).", "r²SCAN single point of a wire, in VASP, 4 runs (14 atoms): 254 to 495 s each on 32 vCPUs (AMD EPYC, Intel Xeon).", "r²SCAN bands of a wire, in VASP (14 atoms): 656 s on 32 vCPUs (AMD EPYC).", "r²SCAN single point of a bulk crystal, in VASP (4 atoms): 190 s on 16 vCPUs (AMD EPYC).", "PBEsol bands of a wire, in VASP (14 atoms): 433 s on 32 vCPUs (AMD EPYC).", "PBEsol single point of a bulk crystal, in VASP (4 atoms): 73 s on 16 vCPUs (Intel Xeon).", "RPBE bands of a wire, in VASP (14 atoms): 334 s on 32 vCPUs (Intel Xeon).", "RPBE single point of a bulk crystal, in VASP (4 atoms): 85 s on 16 vCPUs (AMD EPYC).", "PBEsol bands with spin–orbit coupling of a wire, in VASP (14 atoms): 1,339 s on 32 vCPUs (AMD EPYC)."]}